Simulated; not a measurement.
{"formula": "C24H32CdN4O14S2", "space_group": "P-1", "property": "orbital make-up of the electronic states", "method": {"name": "r²SCAN+rVV10, with Löwdin's projections of the states", "program": "our DFT code", "known_error": "In our tests on 61 crystals, our DFT code and VASP agreed within 0.05 eV on a centre and 1 point on a share nine times in ten, but another choice of orbitals often changes a share by 10 to 60% of itself, and typically moves a centre by 0.1 eV, or by 0.3 for an early metal's d and 0.7 for a metal's p."}, "notes": ["Our DFT code projects the states on free atoms' orbitals, made orthogonal by Löwdin's method, and our own script averages over energy, so counts and shares are approximate.", "A shell's centre is the mean energy of the middle 80% of its filled states, over all its element's atoms, and its marks are the means around their 10% and 90% points. Its count includes its share of the bonds, so a formally empty shell has one too.", "In our tests against measurement (in arXiv:1505.05245 and arXiv:2007.11150), r²SCAN put the d states of Zn and Cd 1.6 to 3.2 eV too high.", "Energies are from the valence-band top, and states are counted down to −12 eV, or −17 for Cd 4d. A shell may have gaps between its marks, so its centre is a mean and needn't be a level. Weight in a distant band can pull a mark far out, and the centre too.", "The shares of the highest filled and the lowest empty state are means over any states that are degenerate with them. Those within 0.3 eV can differ, since a flatter band nearby can outweigh that state.", "The rest of the states lies in shells that aren't named, such as most elements' outer s, or in no orbital, as between the atoms. Most metals' empty p shells aren't projected on, so their neighbours' counts and shares take in part of that weight.", "The remaining notes are on the crystal's structure and ground state.", "The gap in r²SCAN+rVV10 is typically 20 to 30% too narrow, by our tests."], "caution": "Some of these results are doubtful; see the notes after them.", "structure": {"cell": {"a": 6.66, "b": 10.318, "c": 11.445, "alpha": 76.49, "beta": 74.61, "gamma": 81.12}, "sites": [["N", "2i", 0.1787, 0.7934, 0.0482], ["N", "2i", 0.4177, 0.3203, 0.2454], ["H", "2i", 0.0654, 0.1031, 0.625], ["H", "2i", 0.0921, 0.3002, 0.8783], ["H", "2i", 0.0677, 0.79, 0.6599], ["H", "2i", 0.085, 0.1379, 0.18], ["H", "2i", 0.0818, 0.483, 0.2043], ["H", "2i", 0.1132, 0.6821, 0.774], ["H", "2i", 0.1313, 0.7053, 0.4757], ["H", "2i", 0.2174, -0.0033, 0.1894], ["H", "2i", 0.2504, 0.9021, 0.4507], ["H", "2i", 0.2862, 0.5558, 0.5587], ["H", "2i", 0.2634, 0.3157, 0.2514], ["H", "2i", 0.2978, 0.9317, 0.5689], ["H", "2i", 0.333, 0.3433, 0.9445], ["H", "2i", 0.466, 0.8703, -0.0184], ["H", "2i", 0.4825, 0.3625, 0.6596], ["H", "2i", 0.5019, 0.2322, 0.2705], ["Cd", "1a", 0, 0, 0], ["C", "2i", -0.003, 0.6878, 0.4476], ["C", "2i", 0.0606, 0.4421, 0.5309], ["C", "2i", 0.0761, 0.6862, 0.1087], ["C", "2i", 0.1137, 0.2023, 0.6102], ["C", "2i", 0.1755, 0.5646, 0.1553], ["C", "2i", 0.2358, 0.4577, 0.5709], ["C", "2i", 0.2872, 0.2207, 0.6482], ["C", "2i", 0.3483, 0.3487, 0.6287], ["C", "2i", 0.3871, 0.7819, 0.0304], ["C", "2i", 0.3921, 0.5527, 0.1378], ["C", "2i", 0.4985, 0.6636, 0.0728], ["C", "2i", 0.4814, 0.5725, 0.8144], ["O", "2i", -0.0013, 0.739, 0.7413], ["O", "2i", 0.145, 0.0639, 0.1353], ["O", "2i", 0.2002, 0.8938, 0.5397], ["O", "2i", 0.3083, 0.0776, 0.8639], ["O", "2i", 0.2899, 0.5701, 0.8316], ["O", "2i", 0.4008, 0.9643, 0.6893], ["O", "2i", 0.3667, 0.8857, 0.29], ["S", "2i", 0.4164, 0.0835, 0.7333]], "relaxed_in": "r²SCAN+rVV10", "starting_structure": "a measured one from the Crystallography Open Database"}, "values": {"filled_shells": {"N 2p": {"electrons_per_atom": 3.9, "centre_eV": -4.79, "lower_mark_eV": -9.7, "upper_mark_eV": -0.9}, "H 1s": {"electrons_per_atom": 0.5, "centre_eV": -6.24, "lower_mark_eV": -9.5, "upper_mark_eV": -3.1}, "Cd 4d": {"electrons_per_atom": 10.0, "centre_eV": -6.21, "lower_mark_eV": -7.3, "upper_mark_eV": -4.3}, "C 2p": {"electrons_per_atom": 2.8, "centre_eV": -4.73, "lower_mark_eV": -9.7, "upper_mark_eV": -1.0}, "O 2p": {"electrons_per_atom": 4.9, "centre_eV": -3.42, "lower_mark_eV": -7.5, "upper_mark_eV": -1.0}, "S 3p": {"electrons_per_atom": 1.5, "centre_eV": -6.84, "lower_mark_eV": -10.3, "upper_mark_eV": -4.2}}, "shares_within_0.3_eV_of_the_valence_band_top_percent": {"C 2p": 87, "O 2p": 11, "N 2p": 1, "the rest": 1}, "shares_within_0.3_eV_of_the_conduction_band_bottom_percent": {"C 2p": 63, "N 2p": 25, "O 2p": 8, "the rest": 4}, "shares_of_the_highest_filled_state_percent": {"C 2p": 87, "O 2p": 11, "N 2p": 2, "the rest": 1}, "shares_of_the_lowest_empty_state_percent": {"C 2p": 63, "N 2p": 25, "O 2p": 7, "the rest": 4}}, "ground_state": {"method": "r²SCAN+rVV10", "program": "our DFT code", "energy_above_hull_meV_per_atom": 166, "magnetic_order": "none"}, "notes_on_the_results": {"notes": ["What a shell has below the lowest energy that is counted, as in the 2s bands of N, O and F, is left out, so its count can be short. That limit may run through a band here, so the marks and centres of S 3p may depend on it.", "The remaining notes are on the crystal's structure and ground state.", "Its volume ends 8% smaller than in the measured structure from which it began. The calculation leaves out thermal and zero-point expansion."]}, "run_times": {"this_property": ["Our DFT code, r²SCAN+rVV10 single point with density of states (77 atoms, 36 k-points, 270-point k-mesh for the density of states): 3.5 min on 16 vCPUs (AMD EPYC)."]}}